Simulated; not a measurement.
{"formula": "Zr2Al3", "space_group": "P4/m", "property": "orbital make-up of the electronic states", "method": {"name": "r²SCAN, with Löwdin's projections of the states", "program": "our DFT code", "known_error": "In our tests on 61 crystals, our DFT code and VASP agreed within 0.05 eV on a centre and 1 point on a share nine times in ten, but another choice of orbitals often changes a share by 10 to 60% of itself, and typically moves a centre by 0.1 eV, or by 0.3 for an early metal's d and 0.7 for a metal's p."}, "notes": ["Our DFT code projects the states on free atoms' orbitals, made orthogonal by Löwdin's method, and our own script averages over energy, so counts and shares are approximate.", "A shell's centre is the mean energy of the middle 80% of its filled states, over all its element's atoms, and its marks are the means around their 10% and 90% points. Its count includes its share of the bonds, so a formally empty shell has one too.", "Energies are from the Fermi level, and states are counted down to −17 eV. A shell may have gaps between its marks, so its centre is a mean and needn't be a level. Weight in a distant band can pull a mark far out, and the centre too.", "Densities of states are of both spins, and are converged to about 5%, except beside narrow peaks and in dips. Those at the Fermi level are averaged over about 0.1 eV, so beside a steep edge they take in its tail.", "The rest of the states lies in shells that aren't named, such as most elements' outer s, or in no orbital, as between the atoms. Most metals' empty p shells aren't projected on, so their neighbours' counts and shares take in part of that weight."], "caution": "The crystal's structure or ground state is in some doubt; see the notes after the results.", "values": {"filled_shells": {"Zr 4d": {"electrons_per_atom": 3.3, "centre_eV": -1.84, "lower_mark_eV": -4.8, "upper_mark_eV": -0.4}, "Al 3p": {"electrons_per_atom": 2.1, "centre_eV": -2.91, "lower_mark_eV": -6.5, "upper_mark_eV": -0.8}}, "states_at_the_fermi_level_per_eV_per_atom": 0.5, "mean_states_per_eV_per_atom_in_ranges_from_the_fermi_level": {"−1.5 to 0 eV": 0.63, "−0.3 to 0 eV": 0.48, "0 to 0.3 eV": 0.41, "0 to 1.5 eV": 0.43}, "shares_at_the_fermi_level_percent": {"Zr 4d": 68, "Al 3p": 23, "the rest": 8}, "states_at_the_fermi_level_per_eV_per_atom_of_its_element": {"Zr 4d": 0.85, "Al 3p": 0.19}}, "structure": {"cell": {"a": 6.651, "c": 4.198}, "sites": [["Zr", "4j", 0.1952, 0.3744, 0], ["Al", "1a", 0, 0, 0], ["Al", "1d", 0.5, 0.5, 0.5], ["Al", "4k", 0.0992, 0.6924, 0.5]], "relaxed_in": "r²SCAN", "starting_structure": "a calculated one from the Open Quantum Materials Database"}, "ground_state": {"method": "r²SCAN", "program": "our DFT code", "energy_above_hull_meV_per_atom": 61, "magnetic_order": "none"}, "notes_on_the_results": {"notes": ["Within 1.5 eV of the Fermi level the density of states, per eV and atom and averaged over about 0.1 eV, is highest (0.77) at −0.90 eV. It stays above half of that from −2.78 to +0.18 eV, which reaches beyond those 1.5 eV. Within 1.5 eV of the Fermi level it is lowest (0.31) at +0.40 eV.", "The remaining notes are on the crystal's structure and ground state.", "Another structure of this formula, one from the Materials Project in space group Fdd2, lies 52 meV per atom below the crystal."]}, "run_times": {"this_property": ["Our DFT code, r²SCAN single point with density of states (10 atoms, 324 k-points, 1,600-point k-mesh for the density of states): 20 s on 16 vCPUs (Intel Xeon)."]}}